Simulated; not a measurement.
{"subject": "Diffusion of one In adatom at a close-packed step of Ag(100)", "series": ["Adatoms at a close-packed step of Ag(100), in which the adatom changes", "In adatoms at a close-packed step of metals' fcc (100) faces, in which the substrate's metal changes"], "substrate": "The cell has Ag₈₀ and one adatom, in 11.53 × 13.21 Å at 84°, and is 24.0 Å high. It was cut from the fcc crystal (a = 4.077 Å in r²SCAN+rVV10), with close-packed rows along x, and its lowest 40 atoms are held. The slab is the vicinal (9 1 1) face, whose straight steps have no kinks and lie only four or five rows apart. The clean slab was relaxed in each semilocal method, also from one random shake, which found nothing lower by over 0.02 eV. No other reconstruction was tried, whatever the real face does.", "method": {"r²SCAN+rVV10": "Plane-wave PAW in the DFT code, with a cutoff of 450 eV (the middle of a smooth one), 3 × 3 k-points centred on Γ, Gaussian smearing of 0.15 eV extrapolated to zero, and a dipole correction. Sites and saddles were run without spin, unless a test of each found a lower magnetic state. Each site and saddle is converged to 0.03 eV/Å on DFT's own forces, and each saddle's DFT curvature along its path is negative or nearly zero, unless a doubt says otherwise. Forces had an SCF tolerance of 1e-6 eV an atom, which is looser than the default. Each energy had the default, and the program's search for lower electronic states.", "PBEsol": "Converged in the same way at its own lattice constant (-0.6%), with a cutoff of 420 eV. Its points began at r²SCAN+rVV10's, and it had no search of its own for other sites or paths.", "RPBE": "Converged in the same way at its own lattice constant (+3.3%), with a cutoff of 420 eV. Its points began at r²SCAN+rVV10's, and it had no search of its own for other sites or paths.", "search": "The learned potential PET-MAD-S v1.6.0, corrected to this case's 28 r²SCAN+rVV10 points, proposed the structures. From 19 unlike places it found 4 sites and traced 6 paths between sites, and 1 exchange with one surface atom, of which DFT followed the lowest if it came within about 0.6 eV of the hops. Every energy here is DFT's, but which sites a saddle joins, and the stability of each point in other directions, rest on that corrected potential.", "left_out": "The energies have no zero-point or thermal part, and no spin–orbit coupling. The cell is neutral, and the surface has no defects but those named."}, "known_errors": ["Against 5 measured barriers along steps, r²SCAN+rVV10's median error is 35% (0.27 eV), and against 10 measured Ehrlich–Schwoebel barriers it is 0.15 eV (120% of their mean size), with 0.68 eV the worst. PBEsol's are 39% and 136%, and RPBE's 30% and 98%. Always guessing the median measured value would err by 18% and 0.05 eV (44%), so both miss our marks. It was noticed afterwards that one measured descent probably counts from a trap at the step's brink. Counted so, r²SCAN+rVV10's median error falls to 0.10 eV (85%), which still misses. Real steps have kinks, at which descent can be easier. On flat faces, mostly of metals, r²SCAN+rVV10's barriers have a median error of 26% against 87 measurements, which misses our mark of 20%.", "Against 26 measured adsorption energies of metal atoms, nearly all on metals, r²SCAN+rVV10's median error is 26% (0.53 eV; always guessing the measured median gives 15%), and it binds too strongly in 21. That misses our mark of 10%.", "A harder search from other starts, begun on another potential, was made for 7 random cases of this sort (1 slower one had not ended, and may do worse). It changed none of 27 barriers by over 0.03 eV, and 1 more had a value in only one of the searches. Rearranged structures are only met by chance, and it met one over 0.1 eV below the usual search's lowest in none of those cases.", "In 4 random cases at steps, one more layer with a finer k-mesh and more vacuum changed barriers by a mean of 0.02 eV (4% of their mean size) and at most 0.05 eV, and adsorption energies by a mean of 0.01 eV (1% or less of their mean size) and at most 0.01 eV. It changed one case's Ehrlich–Schwoebel barriers by more, from +0.09 to -0.06 eV by a hop, and from -0.07 to -0.16 by exchange. Wider terraces weren't tried. "], "meanings": "An adsorption energy is from the clean slab and the free atom, and is negative where the atom binds. The terrace's hop runs along the step, between the first and second rows behind the edge's own. A barrier for descending counts from the lowest site at the brink, or from the terrace's if the brink has none. An Ehrlich–Schwoebel barrier is the descent's saddle less that of the terrace's hop. In an exchange the adatom takes the place of an atom of the edge, and pushes it out to the step's foot. Exchange on the terrace and along the foot isn't covered, though on some (100) faces it is the terrace's easier move.", "energies_eV": {"barrier for hopping on the terrace": {"r²SCAN+rVV10": 0.357, "PBEsol": 0.371, "RPBE": 0.24}, "barrier for hopping along the step's foot": {"r²SCAN+rVV10": 0.228, "PBEsol": 0.244, "RPBE": 0.158}, "barrier for descending by a hop": {"r²SCAN+rVV10": 0.53, "PBEsol": 0.532, "RPBE": 0.356}, "Ehrlich–Schwoebel barrier, by a hop": {"r²SCAN+rVV10": 0.236, "PBEsol": 0.213, "RPBE": 0.168}, "barrier for descending by exchange": {"r²SCAN+rVV10": 0.365, "PBEsol": 0.42, "RPBE": 0.292}, "Ehrlich–Schwoebel barrier, by exchange": {"r²SCAN+rVV10": 0.072, "PBEsol": 0.101, "RPBE": 0.103}, "energy at the step's foot, from the terrace": {"r²SCAN+rVV10": -0.313, "PBEsol": -0.312, "RPBE": -0.189}, "adsorption energy at the step's foot": {"r²SCAN+rVV10": -3.045, "PBEsol": -3.125, "RPBE": -2.115}}, "agreement_between_methods": ["The barrier for hopping along the step's foot spans 0.086 eV among these 3 methods, or 41% of their mean size.", "The adsorption energy at the step's foot spans 1.010 eV among these 3 methods, or 37% of their mean size.", "Of descent by a hop and descent by exchange, descent by exchange is lower in r²SCAN+rVV10, PBEsol and RPBE.", "They agree on the sign of each energy that more than one of them gives."], "rates_per_second": {"about": "At 25, 100, 250 and 400 °C, for crossing one copy of that saddle from the site that its barrier counts from, by transition-state theory with no tunnelling or recrossing. Every method takes r²SCAN+rVV10's prefactors, which treat the adatom alone, on a held slab, as a quantum harmonic oscillator. The prefactors haven't been checked against measurements, and an error of 0.1 eV in a barrier changes a rate 49-fold at 25 °C and 5.6-fold at 400 °C.", "hopping on the terrace": {"prefactor": "2.3e12, 2.3e12, 2.3e12, 2.3e12 (from vibrations of 2.0, 2.1 and 2.8 THz at the site, and 1.7 and 3.0 THz across the saddle)", "r²SCAN+rVV10": "2.1e6, 3.5e7, 8.4e8, 4.9e9", "PBEsol": "1.2e6, 2.2e7, 6.1e8, 3.8e9", "RPBE": "2.0e8, 1.3e9, 1.1e10, 3.7e10", "fastest_over_slowest": "1.6e2, 59, 18, 9.6"}, "hopping along the step's foot": {"prefactor": "2.0e12, 2.0e12, 2.0e12, 2.0e12 (from vibrations of 1.8, 2.6 and 2.7 THz at the site, and 2.1 and 2.9 THz across the saddle)", "note": "The barrier is under 3 kT from 400 °C in RPBE. The motion is then no longer by separate hops, and the rate is only a scale.", "r²SCAN+rVV10": "2.8e8, 1.7e9, 1.3e10, 4.0e10", "PBEsol": "1.5e8, 1.0e9, 9.0e9, 3.0e10", "RPBE": "4.3e9, 1.5e10, 6.1e10, 1.3e11", "fastest_over_slowest": "28, 15, 6.7, 4.4"}, "descending by a hop": {"prefactor": "2.3e12, 2.2e12, 2.2e12, 2.2e12 (from vibrations of 2.0, 2.0 and 2.8 THz at the site, and 1.7 and 3.0 THz across the saddle)", "r²SCAN+rVV10": "2.5e3, 1.6e5, 1.8e7, 2.4e8", "PBEsol": "2.3e3, 1.5e5, 1.7e7, 2.3e8", "RPBE": "2.2e6, 3.5e7, 8.3e8, 4.8e9", "fastest_over_slowest": "9.4e2, 2.4e2, 50, 21"}, "descending by exchange": {"prefactor": "2.3e12, 2.3e12, 2.3e12, 2.3e12 (assumed to be that for hopping on the terrace, so these rates may be tenfold off or more)", "r²SCAN+rVV10": "1.6e6, 2.7e7, 7.0e8, 4.3e9", "PBEsol": "1.8e5, 4.9e6, 2.1e8, 1.7e9", "RPBE": "2.7e7, 2.6e8, 3.5e9, 1.5e10", "fastest_over_slowest": "1.5e2, 54, 17, 9.1"}}, "sites_and_saddles_in_r²SCAN+rVV10": {"terrace site": {"nearest_neighbours_A": "2 Ag at 2.81, 2 Ag at 2.83", "distance_beyond_the_edge's_row_A": -4.3, "height_over_the_edge's_row_A": 1.97, "most_displaced_atom_of_the_slab": "Ag, by 0.06 Å", "adatom's_Bader_charge_e": 0.34, "adatom's_Hirshfeld_moment_muB": 0.0, "change_in_the_work_function_eV": -0.03, "atoms_around_the_adatom_A": "In 0.00 0.00 0.00; Ag -1.48 -1.13 -2.10; Ag 1.49 -1.13 -2.10; Ag 1.49 1.76 -1.64; Ag -1.48 1.76 -1.65; Ag 0.00 0.65 -3.87"}, "saddle on the terrace": {"energy_over_the_terrace_site_eV": 0.357, "nearest_neighbours_A": "1 Ag at 2.73, 1 Ag at 2.75", "distance_beyond_the_edge's_row_A": -4.31, "height_over_the_edge's_row_A": 2.32, "most_displaced_atom_of_the_slab": "Ag, by 0.07 Å", "adatom's_Bader_charge_e": 0.38, "adatom's_Hirshfeld_moment_muB": 0.0, "change_in_the_work_function_eV": -0.14, "adatom's_rough_share_of_the_motion_along_the_path": 0.97, "atoms_around_the_adatom_A": "In 0.00 0.00 0.00; Ag 0.00 -1.08 -2.51; Ag 0.01 1.85 -2.04; Ag -2.86 -1.03 -2.42; Ag 2.87 -1.04 -2.42; Ag -2.86 1.78 -1.98; Ag 2.86 1.78 -1.98"}, "site at the brink": {"energy_over_the_terrace_site_eV": 0.064, "nearest_neighbours_A": "2 Ag at 2.82, 2 Ag at 2.84", "distance_beyond_the_edge's_row_A": -1.41, "height_over_the_edge's_row_A": 1.96, "most_displaced_atom_of_the_slab": "Ag, by 0.07 Å", "adatom's_Bader_charge_e": 0.33, "adatom's_Hirshfeld_moment_muB": 0.0, "change_in_the_work_function_eV": 0.0, "atoms_around_the_adatom_A": "In 0.00 0.00 0.00; Ag -1.49 -1.18 -2.08; Ag 1.48 -1.18 -2.08; Ag 1.47 1.75 -1.69; Ag -1.47 1.75 -1.69; Ag 0.00 0.64 -3.87"}, "saddle of the descent by a hop": {"energy_over_the_terrace_site_eV": 0.594, "nearest_neighbours_A": "2 Ag at 2.74", "distance_beyond_the_edge's_row_A": 0.79, "height_over_the_edge's_row_A": 2.14, "most_displaced_atom_of_the_slab": "Ag, by 0.05 Å", "adatom's_Bader_charge_e": 0.41, "adatom's_Hirshfeld_moment_muB": 0.0, "change_in_the_work_function_eV": -0.2, "adatom's_rough_share_of_the_motion_along_the_path": 0.99, "atoms_around_the_adatom_A": "In 0.00 0.00 0.00; Ag 1.48 -0.45 -2.26; Ag -1.49 -0.45 -2.26; Ag -0.01 1.40 -3.84; Ag 1.44 -3.27 -2.61; Ag -1.45 -3.27 -2.61"}, "saddle of the descent by exchange": {"energy_over_the_terrace_site_eV": 0.429, "nearest_neighbours_A": "1 Ag at 2.67, 1 Ag at 2.70, 1 Ag at 2.79, 1 Ag at 3.07", "distance_beyond_the_edge's_row_A": -0.91, "height_over_the_edge's_row_A": 1.38, "most_displaced_atom_of_the_slab": "Ag, by 1.46 Å, with its neighbours 1 Ag at 2.69, 1 In at 2.70, 1 Ag at 2.75, 1 Ag at 2.99 Å", "adatom's_Bader_charge_e": 0.35, "adatom's_Hirshfeld_moment_muB": 0.0, "change_in_the_work_function_eV": 0.01, "adatom's_rough_share_of_the_motion_along_the_path": 0.48, "atoms_around_the_adatom_A": "In 0.00 0.00 0.00; Ag -0.85 -1.95 -1.61; Ag -0.82 2.48 -0.70; Ag 2.20 1.26 -1.18; Ag 2.07 -1.65 -1.55; Ag 0.68 0.06 -3.34; Ag -3.47 1.18 -1.19; Ag -2.13 0.04 -3.33; Ag 0.73 2.92 -2.92"}, "site at the step's foot": {"energy_over_the_terrace_site_eV": -0.313, "nearest_neighbours_A": "3 Ag at 2.85, 1 Ag at 2.86, 1 Ag at 2.89", "distance_beyond_the_edge's_row_A": 2.94, "height_over_the_edge's_row_A": 0.01, "most_displaced_atom_of_the_slab": "Ag, by 0.10 Å", "adatom's_Bader_charge_e": 0.35, "adatom's_Hirshfeld_moment_muB": 0.0, "change_in_the_work_function_eV": -0.02, "atoms_around_the_adatom_A": "In 0.00 0.00 0.00; Ag 1.46 1.77 -1.69; Ag -1.47 1.78 -1.68; Ag 1.50 -1.10 -2.17; Ag -1.51 -1.09 -2.16; Ag -0.01 -2.86 -0.44; Ag -0.01 0.63 -3.94; Ag 2.88 -2.89 -0.45; Ag -2.89 -2.89 -0.46"}, "saddle along the step's foot": {"energy_over_the_terrace_site_eV": -0.085, "nearest_neighbours_A": "1 Ag at 2.74, 1 Ag at 2.82, 2 Ag at 3.03", "distance_beyond_the_edge's_row_A": 2.72, "height_over_the_edge's_row_A": 0.36, "most_displaced_atom_of_the_slab": "Ag, by 0.21 Å", "adatom's_Bader_charge_e": 0.35, "adatom's_Hirshfeld_moment_muB": 0.0, "change_in_the_work_function_eV": -0.03, "adatom's_rough_share_of_the_motion_along_the_path": 0.98, "atoms_around_the_adatom_A": "In 0.00 0.00 0.00; Ag -0.01 -0.86 -2.60; Ag -0.01 2.01 -1.98; Ag 1.42 -2.57 -0.75; Ag -1.43 -2.57 -0.75; Ag 2.88 -0.79 -2.41; Ag -2.89 -0.78 -2.40; Ag 2.87 2.03 -2.01; Ag -2.88 2.03 -2.01"}}, "clean_surface": {"work_function_eV": {"r²SCAN+rVV10": 4.22, "PBEsol": 4.33, "RPBE": 3.98}}, "free_atom": {"moment_muB": {"r²SCAN+rVV10": 1.0, "PBEsol": 1.0, "RPBE": 1.0}}, "run_times": ["r²SCAN+rVV10 relaxation of a bulk metal in the DFT code (1 atoms): 8 s on 8 vCPUs (AMD EPYC).", "r²SCAN+rVV10 relaxation of a clean slab (80 atoms): 482 s on 16 vCPUs (AMD EPYC).", "search for sites and paths on the learned potential PET-MAD-S v1.6.0 (81 atoms): 272 s on 8 vCPUs (AMD EPYC).", "r²SCAN+rVV10 single points that steer the search in the DFT code, 5 runs (81 atoms): 10 to 57 s each on one H100.", "search for sites and paths on the learned potential PET-MAD-S v1.6.0, corrected to the DFT points so far, 2 runs (81 atoms): 405 to 419 s each on 8 vCPUs (AMD EPYC, Intel Xeon).", "r²SCAN+rVV10 points that settle a minimum, and its search for lower states, in the DFT code, 3 runs (81 atoms): 42 to 43 s each on one H100.", "r²SCAN+rVV10 points that settle a saddle, and its search for lower states, in the DFT code, 4 runs (81 atoms): 43 to 73 s each on one H100.", "r²SCAN+rVV10 single point of a clean slab, with the search for lower states, in the DFT code (80 atoms): 451 s on 16 vCPUs (AMD EPYC).", "r²SCAN+rVV10 states of a free atom in the DFT code (1 atoms): 169 s on 8 vCPUs (AMD EPYC).", "r²SCAN+rVV10 single points for the adatom's vibrations in the DFT code, 6 runs (81 atoms): 24 to 35 s each on one H100.", "PBEsol relaxation of a bulk metal in the DFT code (1 atoms): 8 s on 8 vCPUs (AMD EPYC).", "PBEsol relaxation of a clean slab, 2 runs (80 atoms): 33 to 220 s each on 16 vCPUs (AMD EPYC).", "PBEsol single point of a clean slab, with the search for lower states, in the DFT code (80 atoms): 230 s on 16 vCPUs (AMD EPYC).", "PBEsol states of a free atom in the DFT code (1 atoms): 49 s on 8 vCPUs (AMD EPYC).", "PBEsol points that settle a minimum, and its search for lower states, in the DFT code, 3 runs (81 atoms): 26 to 35 s each on one H100.", "PBEsol points that settle a saddle, and its search for lower states, in the DFT code, 4 runs (81 atoms): 27 to 40 s each on one H100.", "RPBE relaxation of a bulk metal in the DFT code (1 atoms): 8 s on 8 vCPUs (AMD EPYC).", "RPBE relaxation of a clean slab, 2 runs (80 atoms): 33 to 305 s each on 16 vCPUs (AMD EPYC).", "RPBE single point of a clean slab, with the search for lower states, in the DFT code (80 atoms): 247 s on 16 vCPUs (AMD EPYC).", "RPBE states of a free atom in the DFT code (1 atoms): 86 s on 8 vCPUs (AMD EPYC).", "RPBE points that settle a minimum, and its search for lower states, in the DFT code, 3 runs (81 atoms): 29 to 52 s each on one H100.", "RPBE points that settle a saddle, and its search for lower states, in the DFT code, 4 runs (81 atoms): 43 to 51 s each on one H100."]}